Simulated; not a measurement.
{"property": "migration barrier of a dopant or an impurity", "host": "Ag", "host_structure": "fcc", "guest": "Ru", "defect": "Ru on a site of Ag, paired with a vacancy of Ag", "definition": "The highest point of the lowest path that was found on which the guest can travel without end in at least one direction, counted from the defect's lowest form (a form is a relaxed local minimum). As for diffusion in equilibrium, the path needn't pass through that form, though a guest that starts there has to get out of it first. Only paths on which the vacancy stays within 4.2 Å of the guest's site count, so the path has any way that the vacancy needs round the guest as well as their exchange. It leaves out the energy to form the vacancy.", "method": "Plane-wave PAW DFT in our DFT code, on the host's r²SCAN lattice, with the supercell fixed and all atoms free. Forms were relaxed from many starts and joined by climbing-image elastic bands, in r²SCAN at 420 eV, in 108 sites with 2×2×2 k-points. In all it took 7 relaxations and 7 bands in r²SCAN. r²SCAN's barrier is from single points on the deciding structures, at 520 eV with 4×4×4 k-points. The moments were free, from one start in which none was reversed. There is no zero-point, thermal, spin–orbit or added dispersion term.", "known_errors": "r²SCAN missed 10 measured activation energies of solutes in Cu and Al by 0.23 eV on average (at worst 0.56 too low). No other host was checked. The search can miss a lower form or path. A second one, with other random starts and twice the effort, moved 3 of 97 barriers by over 0.1 eV. VASP, on the same structures, came within 0.02 eV of 18 r²SCAN barriers of closed-shell defects in hosts with a gap, on average, and 0.11 at worst.", "migration_barrier_eV": {"r2SCAN": 1.06}, "r2SCAN_barrier_is_for_travel": "in all three dimensions", "highest_hop_in_which_the_guest_moves": {"top_over_the_lowest_form_eV": {"r2SCAN": 1.06}, "top_over_its_own_lower_end_in_r2SCAN_as_relaxed_eV": 0.88}, "diffusion_by_thermal_vacancies": {"about": "The activation energy is the formation energy, less the binding (positive if they attract), plus the migration barrier, all in r²SCAN.", "r2SCAN_vacancy_formation_eV": 0.86, "r2SCAN_binding_of_the_lowest_pair_eV": -0.01, "r2SCAN_activation_energy_eV": 1.93}, "directions": {"about": "These are r²SCAN's as relaxed, and those by extent count from form A. Directions and planes are in the conventional cell, and stand for their equivalents, which together may span more dimensions than one path does. All but the lowest had a lighter search, and so are upper bounds.", "r2SCAN_barriers_by_extent_of_travel_eV": {"in all three dimensions": 1.01}}, "path": {"about": "Structures and energies here are r²SCAN's as relaxed, before the final single points, and energies count from form A. A letter stands for all of a form's copies by symmetry, and a hop may be taken either way. Up to five of the lowest forms are listed, with those on the path. Other atoms than those named may lie well off their sites.", "forms": {"A": {"r2SCAN_energy_eV": 0.0, "is": "Ru on a site of Ag, with a site of Ag empty 4.1 Å from its own. Nearest to the guest are 12 Ag at 2.87 to 2.88 Å."}, "B": {"r2SCAN_energy_eV": 0.13, "is": "Ru on a site of Ag, with a site of Ag empty 2.9 Å from its own. Nearest to the guest are 11 Ag at 2.85 to 2.89 Å."}}, "hops": [{"hop": 1, "between": ["B", "A"], "largest_moves": "Ag by 2.8 Å", "r2SCAN_energies_along_it_eV": [0.13, 0.24, 0.49, 0.68, 0.6, 0.4, 0.12, 0.0]}, {"hop": 2, "between": ["B", "B"], "largest_moves": "Ru by 2.9 Å", "r2SCAN_energies_along_it_eV": [0.13, 0.28, 0.69, 1.01, 0.98, 0.69, 0.28, 0.13], "is_the_highest": true, "its_moments_or_occupations_change_on_the_way": true}], "a_sequence_of_hops_that_repeats": [1, 2, 1], "at_the_highest_saddle": "Nearest to the guest are 4 Ag at 2.68 Å and 4 Ag at 3.05 Å."}, "r2SCAN_as_relaxed_by_sites_in_the_supercell_eV": {"108": 1.01}, "structures": {"about": "The cells are the host's r²SCAN ones. The atoms are those within 4.5 Å of the guest, in Å from it, as r²SCAN relaxed them. The saddle needn't lie beside the lowest form.", "space_group": "Fm-3m (225)", "conventional_cell_ang": [[4.104, 0.0, 0.0], [0.0, 4.104, 0.0], [0.0, 0.0, 4.104]], "supercell_ang": [[0.0, -12.311, 0.0], [-12.311, 0.0, 0.0], [0.0, 0.0, -12.311]], "lowest_form": ["Ru 0.00 0.00 0.00", "Ag 0.00 -2.03 2.03", "Ag 0.00 2.03 -2.03", "Ag 0.00 -2.03 -2.03", "Ag 0.00 2.03 2.03", "Ag -2.05 2.01 0.00", "Ag -2.05 0.00 -2.01", "Ag -2.05 -2.01 0.00", "Ag -2.05 0.00 2.01", "Ag 2.04 0.00 -2.03", "Ag 2.04 2.03 0.00", "Ag 2.04 -2.03 0.00", "Ag 2.04 0.00 2.03", "Ag 0.01 0.00 -4.11", "Ag 0.00 -4.11 0.00", "Ag 0.00 4.11 0.00", "Ag 0.00 0.00 4.11", "Ag 4.13 0.00 0.00"], "highest_saddle": ["Ru 0.00 0.00 0.00", "Ag -1.05 -1.05 -2.24", "Ag -1.05 -1.05 2.24", "Ag 1.05 1.05 -2.24", "Ag 1.05 1.05 2.24", "Ag 0.92 2.91 0.00", "Ag -2.91 -0.92 0.00", "Ag 2.91 0.92 0.00", "Ag -0.92 -2.91 0.00", "Ag -1.02 3.03 -2.05", "Ag -1.02 3.03 2.05", "Ag -3.03 1.02 2.05", "Ag -3.03 1.02 -2.05", "Ag 3.03 -1.02 2.05", "Ag 3.03 -1.02 -2.05", "Ag 1.02 -3.03 -2.05", "Ag 1.02 -3.03 2.05", "Ag -3.03 3.03 0.00", "Ag 3.03 -3.03 0.00", "Ag -1.05 1.05 4.17", "Ag -1.05 1.05 -4.17", "Ag 1.05 -1.05 4.17", "Ag 1.05 -1.05 -4.17"]}, "warnings_in_any_run_including_those_set_aside": {"cutoff_below_recommended": "The cutoff of 420 eV is below the recommended 500 eV.", "changed_orbitals": "An atom's p, d or f electrons moved to other orbitals or atoms between two SCF runs.", "neb_electronic_states": "The barrier may be based on energies from two different electronic states."}, "run_times": ["a stretch of the search, which is many r²SCAN relaxations and elastic bands, in our DFT code, 3 runs (107 atoms): 2,180 to 7,771 s each on 32 vCPUs (AMD EPYC, Intel Xeon).", "r²SCAN single point, at the higher cutoff and on the finer mesh, in our DFT code, 3 runs (107 atoms): 755 to 1,014 s each on 32 vCPUs (AMD EPYC).", "r²SCAN relaxation and single point of a cell without the pair, in our DFT code, 2 runs (107 to 108 atoms): 594 to 624 s each on 16 vCPUs (AMD EPYC).", "r²SCAN relaxation and single point of a cell without the pair, in our DFT code (108 atoms): 906 s on 32 vCPUs (AMD EPYC)."]}